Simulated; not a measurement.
{"formula": "TlSbO3", "space_group": "P6_322", "property": "one free layer's structure and bands, and the energy to peel it off the crystal", "method": {"name": "r²SCAN+rVV10, with HSE06 for the gap that is marked so", "program": "dft", "known_error": "In our tests its exfoliation energies lay within the wide scatter of measurements for three crystals and 35% under the one measurement for a fourth, the gaps of 11 monolayers were on average a fifth narrower than tunnelling spectra give on a substrate (which itself narrows them), and the ionisation energies of three dichalcogenides were within 0.15 eV of the usual values on a substrate, so that with the narrow gaps their affinities came out 0.4 to 0.6 eV too large, while wide-gap BN's ionisation energy was 1.5 eV too small. Those tests were all without HSE06."}, "notes": ["The layer's other figures leave out spin–orbit coupling.", "The layer was relaxed with about 14 Å of vacuum between its images, keeping its symmetry, and wasn't tested for distortions or unstable vibrations. Its cell is converged to about 0.3% by its stress, with any steps made between relaxations in fixed cells.", "The space group and the ground state are the bulk crystal's, as are the sizes of the errors in the later notes, though their warnings about the method hold for the layer too.", "The remaining notes are on the crystal's structure and ground state.", "The gap in r²SCAN+rVV10 is typically 20 to 30% too narrow, by our tests."], "caution": "Some of these results are doubtful; see the notes after them.", "structure": {"free_layer": {"layer_group_in_its_standard_setting": "p-31m", "cell": {"a": 5.303, "b": 5.303, "gamma": 120.0}, "columns": ["element", "x", "y", "height_Å"], "atoms": [["Tl", 0.0, 0.0, -2.634], ["Tl", 0.0, 0.0, 2.634], ["Sb", 0.3333, 0.6667, 0.0], ["Sb", 0.6667, 0.3333, 0.0], ["O", 0.0, 0.379, -1.107], ["O", 0.379, 0.0, -1.107], ["O", 0.621, 0.621, -1.107], ["O", 0.0, 0.621, 1.107], ["O", 0.379, 0.379, 1.107], ["O", 0.621, 0.0, 1.107]], "relaxed_in": "r²SCAN+rVV10"}, "bulk_crystal": {"cell": {"a": 5.323, "c": 14.025}, "sites": [["Tl", "4f", "1/3", "2/3", -0.0625], ["Sb", "2b", 0, 0, 0.25], ["Sb", "2c", "1/3", "2/3", 0.25], ["O", "12i", 0.0478, 0.3333, 0.171]], "relaxed_in": "r²SCAN+rVV10", "starting_structure": "a calculated one from the Materials Project"}}, "values": {"exfoliation_energy_meV_per_Å2": 17.2, "exfoliation_energy_meV_per_atom": 42, "layer_band_gap_eV": 3.47, "layer_gap_is_direct": false, "layer_least_direct_gap_eV": 3.74, "layer_valence_top_at": "K", "layer_conduction_bottom_at": "Γ", "layer_band_gap_hse06_eV": 4.09, "layer_band_gap_with_spin_orbit_eV": 3.41, "layer_ionisation_energy_eV": 5.97, "layer_electron_affinity_eV": 2.5, "layer_magnetic_order": "none", "layer_thickness_between_outermost_nuclei_Å": 5.27, "layer_strain_when_freed_percent": -0.4, "layer_spacing_in_the_crystal_Å": 7.01, "shortest_contact_between_layers_Å": 3.54}, "ground_state": {"method": "r²SCAN+rVV10", "program": "dft", "energy_above_hull_meV_per_atom": 0, "magnetic_order": "none"}, "notes_on_the_results": {"notes": ["Where the edges lie is less sure than the gap, since other valleys may come close.", "In HSE06, by the DFT code, at the same positions and without spin–orbit coupling, the layer's gap is 4.09 eV, indirect by 0.29 eV. The crystal's gap in HSE06 is 3.23 eV.", "In the DFT code's r²SCAN+rVV10, the layer's gap is 3.41 eV with spin–orbit coupling and 3.47 eV without.", "The shortest contact between the crystal's layers is Tl–Tl, which may be partly a chemical bond, unlike those in the van der Waals crystals of our tests.", "The remaining notes are on the crystal's structure and ground state.", "The crystal's relaxation moved far from the starting structure."]}, "run_times": {"this_property": ["r²SCAN+rVV10 single point, 5 runs: from 7 s (10 atoms, 25 k-points, cell with vacuum) to 39 s (20 atoms, 50 k-points) on 4 vCPUs (Intel Xeon), summing to 70 s.", "r²SCAN+rVV10 relaxation in a fixed cell, 3 runs (10 atoms, 25 k-points, cell with vacuum): from 11 s to 29 s (both of those: 4 steps) on 4 vCPUs, summing to 54 s.", "r²SCAN+rVV10 single point with band energies, 2 runs (10 atoms, 25 k-points, bands at 39 k-points, cell with vacuum): 5 to 8 s each on 16 vCPUs (AMD EPYC).", "r²SCAN+rVV10 single point with band energies, 2 runs (10 atoms, 25 k-points, cell with vacuum): 9 s (bands at 13 k-points) and 11 s (bands at 14 k-points) on 4 vCPUs.", "HSE06 single point with band energies, 2 runs (bands at 2 k-points): 13 s (10 atoms, 16 k-points, cell with vacuum) and 60 s (20 atoms, 50 k-points) on 16 vCPUs (AMD EPYC).", "r²SCAN+rVV10+SOC single point with band energies (10 atoms, 16 k-points, bands at 12 k-points, cell with vacuum): 7 s on 16 vCPUs (AMD EPYC).", "Together these used 34 vCPU-minutes."]}}